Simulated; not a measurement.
{"formula": "Pb2As2S5", "space_group": "P2_1", "property": "Bader charges", "method": {"name": "r²SCAN, with Bader's analysis of the density", "program": "our DFT code", "known_error": "In our tests on over 100 crystals, our DFT code's and VASP's mean charges of an element differed by 0.01 e in the median, and by about 0.3 e at most, in perchlorates, where our DFT code's match a calculation with all the electrons."}, "notes": ["Sites are numbered by element in the order of the structure's list, and are given only where an element's atoms differ by 0.05 e or more.", "A Bader charge is not an oxidation state: in a salt it's usually smaller, and in an alloy it also counts how the atoms share the space.", "Our own script averages the atoms' charges, and gives any maximum of the density on a bond between two like atoms of a non-metal or metalloid to those atoms.", "The values leave out spin–orbit coupling.", "The remaining notes are on the crystal's structure and ground state.", "Without spin–orbit coupling, the gap in r²SCAN of a compound of Pb, Bi or Po can be far wider than the real one, as it is in PbTe and Bi₂Te₃.", "With spin–orbit coupling a gap in r²SCAN is usually too narrow, so it needn't be nearer the real one than the gap without."], "caution": "The crystal's structure or ground state is in some doubt; see the notes after the results.", "values": {"mean_charges_e": {"Pb": 1.12, "As": 0.86, "S": -0.79}, "charges_of_unlike_sites_e": {"Pb1": 1.15, "Pb2": 1.15, "Pb3": 1.12, "Pb4": 1.05, "Pb5": 1.13, "Pb6": 1.07, "Pb7": 1.13, "Pb8": 1.14, "As1": 0.85, "As2": 0.81, "As3": 0.86, "As4": 0.9, "As5": 0.88, "As6": 0.85, "As7": 0.85, "As8": 0.84, "S1": -0.83, "S2": -0.83, "S3": -0.81, "S4": -0.81, "S5": -0.69, "S6": -0.77, "S7": -0.78, "S8": -0.7, "S9": -0.81, "S10": -0.8, "S11": -0.71, "S12": -0.67, "S13": -0.81, "S14": -0.79, "S15": -0.65, "S16": -0.79, "S17": -0.85, "S18": -0.99, "S19": -0.85, "S20": -0.85}, "mean_basin_volumes_Å3": {"Pb": 25.0, "As": 19.9, "S": 26.8}}, "structure": {"cell": {"a": 8.118, "b": 25.995, "c": 8.482, "beta": 89.49}, "sites": [["Pb", "2a", 0.0399, 0, 0.3595], ["Pb", "2a", 0.0278, 0.9972, 0.8562], ["Pb", "2a", 0.1919, 0.2261, 0.38], ["Pb", "2a", 0.2164, 0.23, 0.9055], ["Pb", "2a", 0.3138, 0.377, 0.6402], ["Pb", "2a", 0.348, 0.7566, 0.8519], ["Pb", "2a", 0.447, 0.5988, 0.6016], ["Pb", "2a", 0.489, 0.5979, 0.0967], ["As", "2a", 0.0592, 0.6438, 0.3196], ["As", "2a", 0.0687, 0.6356, 0.8674], ["As", "2a", 0.1055, 0.8549, 0.5385], ["As", "2a", 0.1042, 0.8657, 0.1245], ["As", "2a", 0.292, 0.3465, 0.14], ["As", "2a", 0.3722, 0.7349, 0.379], ["As", "2a", 0.4326, 0.9619, 0.6129], ["As", "2a", 0.4408, 0.9523, 0.0478], ["S", "2a", 0.0472, 0.3031, 0.6151], ["S", "2a", 0.0623, 0.2981, 0.1424], ["S", "2a", 0.0775, 0.4166, 0.4051], ["S", "2a", 0.1069, 0.421, 0.8773], ["S", "2a", 0.083, 0.1134, 0.9023], ["S", "2a", 0.0976, 0.1116, 0.3186], ["S", "2a", 0.2155, 0.5751, 0.3566], ["S", "2a", 0.232, 0.6956, 0.1726], ["S", "2a", 0.2382, 0.6979, 0.5805], ["S", "2a", 0.2476, 0.5689, 0.869], ["S", "2a", 0.2527, 0.8994, 0.3344], ["S", "2a", 0.2543, 0.9035, 0.9129], ["S", "2a", 0.2573, 0.0294, 0.6174], ["S", "2a", 0.286, 0.022, 0.0953], ["S", "2a", 0.4105, 0.4829, 0.1658], ["S", "2a", 0.4015, 0.4872, 0.5787], ["S", "2a", 0.4004, 0.1852, 0.6337], ["S", "2a", 0.4181, 0.183, 0.1233], ["S", "2a", 0.4314, 0.312, 0.9231], ["S", "2a", 0.4348, 0.3078, 0.3454]], "relaxed_in": "r²SCAN", "starting_structure": "a measured one from the Crystallography Open Database"}, "ground_state": {"method": "r²SCAN", "program": "our DFT code", "energy_above_hull_meV_per_atom": 0, "magnetic_order": "none"}, "notes_on_the_results": {"notes": ["The remaining notes are on the crystal's structure and ground state.", "Its volume ends 5% larger than in the measured structure from which it began, which is beyond the usual error.", "The ground state's band edges weren't searched for again with spin–orbit coupling, so its gap with that may be too wide."]}, "run_times": {"this_property": ["Our DFT code, r²SCAN single point with Bader charges (72 atoms, 24 k-points): 3.9 min on 16 vCPUs (Intel Xeon)."]}}